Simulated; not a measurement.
{"property": "how strain changes a hop's barrier", "host": "zinc-blende BN", "formula": "BN", "defect": "an interstitial Ag", "symbol": "Ag_i", "method": "Plane-wave PAW DFT, in a supercell of 256 sites with one k-point away from Γ, Gaussian smearing of 0.01 eV and no symmetry, at 0 K and without vibrations, dispersion or spin–orbit coupling. The starts are the lowest form and the highest saddle of the lowest path for long-range travel that a search with elastic bands had found in r²SCAN, without strain and with an older build. r²SCAN relaxed the atoms to 0.005 eV/Å without strain, and to 0.01 at each strain of the series. The saddle, to twice those forces, came from a minimum-mode search that tested its curvature and order once but not its ends, and was mostly followed by relaxations across that mode and our own Newton steps along it. HSE06 and PBEsol each moved the atoms again, without strain. Each method has its own lattice and elastic constants, and its cutoff's middle is 570 eV in r²SCAN, 510 eV in HSE06 and 510 eV in PBEsol. Each relaxed cell was searched for lower electronic states, with an open shell's net spin held. A strained one starts from the unstrained structure and magnetic order, so another form may come lower under strain. Dipoles come from the stress less the perfect supercell's, averaged over the defect's own symmetry.", "known_error": "This kind missed its check against measurements. The main methods missed five measured migration volumes, all small, by 93% of their mean size on average. Only one was in a host with a gap, germanium, where r²SCAN has the right sign but over twice the size. No saddle's anisotropy was checked. A migration volume can depend on the supercell's size, mostly in oxides and Ge. In r²SCAN a larger supercell changed 13 of 77 migration volumes by over 10% and 0.5 Å³, with a median of 19% among those. Ten of them were among the 32 in oxides, and two among the five in Ge.", "definitions": "Strain and stress are positive in tension. The conventional cell's a lies along x and its b in the plane of x and y, and tensors are listed as xx, yy, zz, yz, xz and xy. The elastic dipole is minus the formation energy's slope in the strain, with the atoms' chemical potentials fixed. The relaxation volume is that energy's slope in the pressure, where 1 Å³ is 6.24 meV/GPa. It's the crystal's change of volume at a fixed number of sites. An atom's listed neighbours are only its nearest, and may leave out bonds that are over about a tenth longer. The barrier is the saddle's energy over the lowest form's, which needn't lie beside it, and leaves out the defect's formation. The migration dipole is the saddle's less the mean over the lowest form's orientations, and a positive migration volume means that pressure raises the barrier. Under biaxial strain the crystal is a film on the named plane with a free face, and under uniaxial stress a bar along the named direction with free sides, both by linear elasticity. Slopes are for the printed orientation under each equivalent plane or direction. The series takes at each sign the one that lowers the energy most, as if the defect could turn, and does so for the form and the saddle separately, so it gives the easiest copy of this hop, which needn't be enough for long-range travel. The barrier's slopes hold only while a strain splits the lowest form's orientations by less than kT.", "notes": ["In its lowest form the added Ag has taken a site of B, and the lattice nearby has made room for the B that it ousted.", "This charge needn't be the stable one at a given Fermi level."], "host_crystal": {"space_group": "F-43m", "a_b_c_Å": {"r²SCAN": [3.61, 3.61, 3.61], "HSE06": [3.596, 3.596, 3.596], "PBEsol": [3.606, 3.606, 3.606]}, "volume_per_atom_Å3": {"r²SCAN": 5.88, "HSE06": 5.81, "PBEsol": 5.86}, "bulk_modulus_GPa": {"r²SCAN": 390, "HSE06": 404, "PBEsol": 386}, "elastic_constants_in_r²SCAN_GPa": {"C11": 823, "C12": 174, "C44": 467}, "band_gap_eV": {"r²SCAN": 5.0, "HSE06": 5.8, "PBEsol": 4.29}, "gap_under_pressure_meV_per_GPa": {"r²SCAN": 3.3, "HSE06": 3.3, "PBEsol": 2.7}}, "lowest_form": {"charge": 0, "net_spin_μB": 1, "structure_in_r²SCAN": {"point_group_within_0.04_Å": "m", "in_words": "One Ag has 4 N at 1.93 to 1.98 Å and 1 B at 2.05 Å, and lies 0.23 Å from a site of B, which in the perfect crystal has 4 neighbours at a mean 1.56 Å. One B lies between the sites, with 2 N at 1.47 Å, 1 B at 1.54 Å and 1 Ag at 2.05 Å. One B lies between the sites, with 2 N at 1.35 to 1.37 Å and 1 B at 1.54 Å. A site of B, which in the perfect crystal has 4 neighbours at a mean 1.56 Å, is empty, with 4 N at 1.74 to 1.80 Å from its middle. The host's other largest moves are N by 0.62 Å, N by 0.37 Å and N by 0.37 Å. The largest moments, in μB, are 0.20 on B, 0.17 on B and 0.16 on N.", "nearest_atoms_Å": ["B -0.17 -0.72 0.17", "B -0.54 0.72 0.54", "Ag 1.18 0.02 -1.18", "N 0.27 1.46 -0.27", "N -1.48 1.06 1.48", "N -1.42 -1.10 -0.52", "N 0.52 -1.10 1.42", "N 0.24 -1.15 -2.46", "N 2.46 -1.15 -0.24", "N 2.38 1.04 -2.38"]}, "Bader_charges_and_volumes_in_r²SCAN": "Ag +0.62 e and 11.2 Å³; B +1.69 e and 2.5 Å³; B +1.40 e and 3.2 Å³; the perfect host's B +2.26 e and 1.5 Å³; the perfect host's N -2.26 e and 10.3 Å³", "elastic_dipole_eV": {"r²SCAN": [51.4, 77.6, 51.4, 5.3, 6.3, -5.3], "HSE06": [52.0, 77.2, 52.0, 5.4, 6.1, -5.4], "PBEsol": [49.5, 73.0, 49.5, 4.6, 5.8, -4.6]}, "relaxation_volume_Å3": {"r²SCAN": 24.7, "HSE06": 23.9, "PBEsol": 23.8}}, "saddle": {"charge": 0, "net_spin_μB": 1, "structure_in_r²SCAN": {"point_group_within_0.04_Å": "1", "in_words": "One Ag lies between the sites, with 3 N at 1.86 to 1.98 Å, 3 B at 1.89 to 1.99 Å, 2 B at 2.28 to 2.42 Å and 2 N at 2.30 to 2.34 Å. One N has 3 B at 1.41 to 1.52 Å and 1 Ag at 1.86 Å, and lies 0.60 Å from a site of N, which in the perfect crystal has 4 neighbours at a mean 1.56 Å. One B lies between the sites, with 2 N at 1.46 to 1.57 Å and 1 Ag at 1.91 Å. A site of B, which in the perfect crystal has 4 neighbours at a mean 1.56 Å, is empty, with 2 N at 1.67 to 1.69 Å, 1 N at 1.85 Å and 1 N at 2.12 Å from its middle. The host's other largest moves are B by 0.58 Å, N by 0.35 Å and N by 0.35 Å. The largest moments, in μB, are 0.32 on B.", "nearest_atoms_Å": ["B 0.93 0.75 0.49", "N -0.61 -0.90 -1.19", "Ag -0.73 -0.19 0.52", "B 0.48 -1.56 -1.79", "N 1.39 1.30 -0.78", "B -1.24 -1.86 -0.22", "B -1.42 0.25 -1.75", "N 1.45 -0.57 1.14", "N -0.51 1.57 1.23", "N -2.54 -0.42 1.30", "B -1.57 0.40 2.22", "B 0.45 -1.47 2.00", "N -0.46 -2.47 1.02"]}, "Bader_charges_and_volumes_in_r²SCAN": "Ag +0.43 e and 10.1 Å³; N -2.15 e and 9.2 Å³; B +1.56 e and 3.0 Å³", "elastic_dipole_eV": {"r²SCAN": [58.3, 60.2, 62.1, 28.4, -5.3, 0.3], "HSE06": [58.3, 60.1, 62.7, 29.8, -4.8, -0.2], "PBEsol": [56.1, 57.5, 59.8, 27.8, -4.7, -0.2]}, "relaxation_volume_Å3": {"r²SCAN": 24.7, "HSE06": 23.9, "PBEsol": 24.0}}, "hop": {"largest_moves_between_its_ends": "Ag by (-1.9, -0.1, 1.8) Å, B by (-0.7, -1.6, 1.5) Å and B by (-1.5, -0.7, -1.6) Å", "barrier_eV": {"r²SCAN": 2.95, "HSE06": 2.87, "PBEsol": 2.75}, "migration_dipole_eV": {"r²SCAN": [-1.8, 0.1, 2.0, 28.4, -5.3, 0.3], "HSE06": [-2.1, -0.3, 2.3, 29.8, -4.8, -0.2], "PBEsol": [-1.2, 0.2, 2.5, 27.8, -4.7, -0.2]}, "migration_volume_Å3": {"r²SCAN": 0.1, "HSE06": 0.0, "PBEsol": 0.2}, "slopes_of_the_barrier": {"meV_per_%_of_biaxial_strain": {"(0 0 1)": {"r²SCAN": 25, "HSE06": 33, "PBEsol": 22}, "(0 1 0)": {"r²SCAN": -2, "HSE06": -4, "PBEsol": -13}, "(1 0 0)": {"r²SCAN": -29, "HSE06": -30, "PBEsol": -32}}, "meV_per_%_of_strain_under_uniaxial_stress": {"[1 1 0]": {"r²SCAN": 10, "HSE06": 19, "PBEsol": 13}, "[1 -1 0]": {"r²SCAN": 15, "HSE06": 14, "PBEsol": 9}, "[1 0 -1]": {"r²SCAN": -53, "HSE06": -49, "PBEsol": -53}, "[0 1 1]": {"r²SCAN": -297, "HSE06": -310, "PBEsol": -292}, "[0 1 -1]": {"r²SCAN": 267, "HSE06": 280, "PBEsol": 259}, "[1 0 1]": {"r²SCAN": 51, "HSE06": 45, "PBEsol": 40}}}, "classical_rates_with_an_assumed_prefactor_of_1e13_per_s": {"at_400_°C": {"log10_of_hops_per_s": {"r²SCAN": -9.1, "HSE06": -8.5, "PBEsol": -7.6}, "factor_at_1_GPa_of_pressure": {"r²SCAN": 0.99, "HSE06": 1.0, "PBEsol": 0.98}, "range_of_the_methods_in_decades": 1.5}}}, "agreement_of_the_methods": "Each of the defect's volumes and slopes has 3 methods. Of the 11 that aren't close to zero, they agree on every sign, and their range is a median 9% of the largest size.", "series_in_r²SCAN": {"hydrostatic_pressure": {"volume_change_%": [-1.5, 0.0, 1.5], "pressure_GPa": [6.04, 0.0, -5.69], "lowest_form": {"change_in_formation_energy_meV": [913, 0, -890], "mean_distance_from_Ag_to_its_4_nearest_N_Å": [1.952, 1.961, 1.971]}, "saddle": {"change_in_formation_energy_meV": [916, 0, -892], "mean_distance_from_Ag_to_its_3_nearest_N_Å": [1.907, 1.915, 1.924]}, "barrier_eV": [2.957, 2.954, 2.953]}, "biaxial_strain_on_(0 0 1)_unless_another_is_named": {"strain_%": [-2.0, -1.0, 0.0, 1.0, 2.0], "stress_GPa": [-19.91, -9.59, 0.0, 8.9, 17.17], "volume_change_per_unit_strain": 1.58, "lowest_form": {"plane": ["(0 1 0)", "(0 1 0)", null, "(0 0 1)", "(0 0 1)"], "change_in_formation_energy_meV": [1403, 700, 0, -1068, -2128], "mean_distance_from_Ag_to_its_4_nearest_N_Å": [1.942, 1.952, 1.961, 1.971, 1.982]}, "saddle": {"plane": ["(0 0 1)", "(0 0 1)", null, "(1 0 0)", "(1 0 0)"], "change_in_formation_energy_meV": [1862, 926, 0, -962, -1894], "mean_distance_from_Ag_to_its_3_nearest_N_Å": [1.897, 1.906, 1.915, 1.923, 1.931]}, "barrier_eV": [3.413, 3.18, 2.954, 3.06, 3.188]}, "uniaxial_stress_along_[1 1 0]_unless_another_is_named": {"strain_%": [-1.0, 0.0, 1.0], "stress_GPa": [-9.6, 0.0, 8.99], "volume_change_per_unit_strain": 0.79, "lowest_form": {"direction": ["[1 0 -1]", null, "[1 -1 0]"], "change_in_formation_energy_meV": [288, 0, -598], "mean_distance_from_Ag_to_its_4_nearest_N_Å": [1.956, 1.961, 1.967]}, "saddle": {"direction": ["[0 1 -1]", null, "[0 1 1]"], "change_in_formation_energy_meV": [207, 0, -775], "mean_distance_from_Ag_to_its_3_nearest_N_Å": [1.913, 1.915, 1.921]}, "barrier_eV": [2.873, 2.954, 2.778]}}, "run_times": ["r²SCAN relaxation and search for lower states of the perfect supercell, in the DFT code (256 atoms): 100 s on 8 vCPUs (AMD EPYC).", "r²SCAN relaxation and search for lower states, in the DFT code (257 atoms): 1,653 s on 8 vCPUs (Intel Xeon Platinum 8488C).", "r²SCAN relaxations and searches for lower states under strain of the perfect supercell, in the DFT code, 8 runs (256 atoms): 153 to 431 s each on 8 vCPUs (AMD EPYC).", "r²SCAN relaxations and searches for lower states under strain, in the DFT code (257 atoms): 1,691 s on 8 vCPUs (AMD EPYC 9755).", "r²SCAN saddle search and search for lower states, in the DFT code (257 atoms): 1,737 s on 8 vCPUs (AMD EPYC 9755).", "r²SCAN saddle searches and searches for lower states under strain, in the DFT code (257 atoms): 2,758 s on 8 vCPUs (AMD EPYC 9755).", "HSE06 relaxation and search for lower states of the perfect supercell, in the DFT code (256 atoms): 29 s on one H200.", "HSE06 relaxation and search for lower states, in the DFT code (257 atoms): 37 s on one H100.", "HSE06 saddle search and search for lower states, in the DFT code (257 atoms): 51 s on one H100.", "PBEsol relaxation and search for lower states of the perfect supercell, in the DFT code (256 atoms): 63 s on 8 vCPUs (AMD EPYC).", "PBEsol relaxation and search for lower states, in the DFT code (257 atoms): 232 s on 8 vCPUs (AMD EPYC 9755).", "PBEsol saddle search and search for lower states, in the DFT code (257 atoms): 263 s on 8 vCPUs (AMD EPYC 9755)."]}